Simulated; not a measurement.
{"formula": "TiMnRh4Zn2", "space_group": "P4/mmm", "property": "Bader charges", "method": {"name": "r²SCAN, with Bader's analysis of the density", "program": "our DFT code", "known_error": "In our tests on over 100 crystals, our DFT code's and VASP's mean charges of an element differed by 0.01 e in the median, and by about 0.3 e at most, in perchlorates, where our DFT code's match a calculation with all the electrons."}, "notes": ["A Bader charge is not an oxidation state: in a salt it's usually smaller, and in an alloy it also counts how the atoms share the space.", "Our own script averages the atoms' charges, and gives any maximum of the density on a bond between two like atoms of a non-metal or metalloid to those atoms.", "Electrons between the atoms, as in an electride, count as an atom's unless the density has a maximum there.", "The remaining notes are on the crystal's structure and ground state.", "r²SCAN can give a metal moments that are too large, or that the real one lacks, and can choose the wrong order."], "structure": {"cell": {"a": 4.259, "c": 6.032}, "sites": [["Ti", "1a", 0, 0, 0], ["Mn", "1d", 0.5, 0.5, 0.5], ["Rh", "4i", 0, 0.5, 0.2497], ["Zn", "1b", 0, 0, 0.5], ["Zn", "1c", 0.5, 0.5, 0]], "relaxed_in": "r²SCAN", "starting_structure": "a calculated one from the Open Quantum Materials Database"}, "values": {"mean_charges_e": {"Ti": 1.55, "Mn": 0.85, "Rh": -0.78, "Zn": 0.35}, "mean_basin_volumes_Å3": {"Ti": 8.9, "Mn": 10.2, "Rh": 17.1, "Zn": 10.9}}, "ground_state": {"method": "r²SCAN", "program": "our DFT code", "energy_above_hull_meV_per_atom": 0, "magnetic_order": "antiferromagnetic"}, "run_times": {"this_property": ["Our DFT code, r²SCAN single point with Bader charges (16 atoms, 384 k-points, spin-polarised): 40 s on 16 vCPUs (AMD EPYC)."]}}